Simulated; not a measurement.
{"material": "TiPt₃ on InAlAs₂(110)", "family": "metallic compounds on III–V and II–VI semiconductors", "design": {"semiconductor": "InAlAs2", "face": "(110)", "contact": "TiPt3"}, "name": "TiPt₃ on InAlAs₂(110)", "semiconductor": "InAlAs2", "semiconductor_face": "(110)", "contact": "TiPt3", "contact_structure": "relaxed from COD 1539263", "contact_space_group": "Pm-3m", "spin": "none, so any magnetic order is left out", "terminating_element": null, "segregated_element": null, "method": "Periodic cells of alternating semiconductor and contact, each with two interfaces and its own orientation of the contact, which takes the strain. The learned potential PET-MAD chose each cell's endings and arrangement. Our DFT code then relaxed all but the semiconductor's middle in r²SCAN (PAW, 480 eV). A barrier joins r²SCAN's Fermi level to the bulk's HSE06 band edges through the electrostatic potential in that middle, with spin–orbit coupling in the valence edge. It and the interface energy are means of the cell's two interfaces. The interface energy is against the bulk semiconductor and the strained contact, whose strain energy is the learned potential's, at the chemical potentials given, which are in the middle of any range that is left free, and against the pure element for any added atoms. That with no reservoir has each cell at the potentials that favour it least, of those that the two crystals allow with the difference between the two mixed elements held as given. A relaxation has settled once its forces are under 0.12 eV/Å and the next step promises under 0.03 eV, or once they are under 0.35 eV/Å and two steps have gained under 0.03 eV.", "check_against_measurements": {"summary": "This method failed its comparison with measurements on such contacts. Against 47 published barriers of cleanly laid contacts on III–V crystals, nearly all pure metals and two on an antimony-covered face, it was 0.30 eV off (root mean square), and 0.19 eV too low on average. The difference between two contacts on one crystal was 0.22 eV off, which is worse than the 0.17 eV of predicting none, though the difference between two semiconductors under one metal did beat that. These compounds, the ordered alloys and interface energies are unchecked. So these values are this method's, and aren't known to be a real contact's.", "properties": {}}, "notes": ["arsenic's chemical potential is against its layers as r²SCAN relaxed them, which lie much further apart than in grey arsenic", "every interface is clean and at 0 K; the search lets the outer 3 to 4 Å of each crystal mix, which for a reactive metal can take up most or all of the contact, as that may be only 11 Å thick", "the search is short and can miss the lowest arrangement, and the barriers have no image lowering or band bending", "the k-mesh is shifted to leave out the zone's centre, so states at a band's very edge aren't sampled; a negative barrier means that the Fermi level lies in the band, and its size is rough", "VASP supplied the band edges' small steps from the k-mesh to the true extrema, and the spin–orbit shift", "the two mixed elements' chemical potentials differ as the energies of formation of InAs and AlAs do, or as nearly as the contact allows", "InAlAs₂ is an ordered crystal, which stands for the alloy with equal parts"], "caution": "Some of these results are doubtful; see the notes after them.", "electron_barrier_eV": 0.43, "hole_barrier_eV": 0.93, "hse06_band_gap_eV": 1.36, "interface_energy_J_per_m2": 0.58, "interface_energy_with_no_reservoir_J_per_m2": 1.14, "values_are": "means over the cells", "cells_without_a_result": 0, "barrier_standard_error_eV": 0.1, "barrier_standard_error_is": "from the difference between a cell's two interfaces", "chemical_potentials_against_the_elements_eV": {"In": -0.37, "Al": -0.85, "As": -0.37, "Ti": -1.84, "Pt": -0.61}, "cells": [{"contact_face": "(100)", "contact_strains_percent": [6.4, -0.1], "area_angstrom2": 98.1, "formula": "Al28As50In24Pt66Ti18", "electron_barrier_eV": 0.34, "hole_barrier_eV": 1.02, "interface_energy_J_per_m2": 0.35, "rough_electron_barriers_at_the_semiconductors_upper_and_lower_faces_from_the_field_in_its_middle_eV": [0.65, 0.04], "k_mesh": [4, 2, 1], "largest_force_eV_per_angstrom": 0.118, "relaxation_settled": true, "thickest_mixed_layer_angstrom": 0.0, "contact_atoms": 84, "contact_atoms_over_3.6_angstrom_from_the_semiconductors": 48, "structure_from_the_learned_potential": {"lattice_angstrom": [[0.0, 5.901, 0.0], [-16.622, 0.0, 0.0], [-0.013, -2.451, 39.652]], "species": ["Pt", "Pt", "Pt", "Pt", "Pt", "Ti", "Ti", "Pt", "Ti", "Ti", "Ti", "Ti", "Pt", "Pt", "Pt", "Pt", "Pt", "Pt", "Pt", "Pt", "Pt", "Pt", "Pt", "Pt", "As", "As", "Al", "Al", "Al", "Al", "As", "As", "As", "As", "As", "In", "In", "As", "In", "In", "Al", "Al", "Al", "Al", "As", "As", "As", "As", "As", "As", "As", "As", "In", "In", "In", "In", "Al", "As", "Al", "As", "Al", "As", "Al", "As", "As", "As", "As", "As", "In", "In", "In", "In", "Al", "As", "Al", "As", "Al", "As", "Al", "As", "As", "As", "As", "As", "In", "In", "In", "In", "Al", "As", "Al", "As", "Al", "As", "Al", "As", "As", "As", "As", "As", "In", "In", "In", "In", "Al", "Al", "Al", "Al", "As", "As", "As", "As", "In", "In", "As", "As", "As", "As", "In", "In", "Al", "Al", "Al", "Al", "As", "As", "Pt", "Pt", "Pt", "Pt", "Pt", "Pt", "Pt", "Pt", "Pt", "Pt", "Pt", "Pt", "Ti", "Pt", "Ti", "Ti", "Ti", "Ti", "Pt", "Pt", "Ti", "Pt", "Pt", "Pt", "Pt", "Pt", "Pt", "Pt", "Pt", "Pt", "Pt", "Pt", "Pt", "Pt", "Pt", "Pt", "Ti", "Ti", "Ti", "Ti", "Ti", "Ti", "Pt", "Pt", "Pt", "Pt", "Pt", "Pt", "Pt", "Pt", "Pt", "Pt", "Pt", "Pt", "Pt", "Pt", "Pt", "Pt", "Pt", "Pt"], "cartesian_positions_angstrom": [[-11.015, 1.986, -15.33], [-5.596, 1.985, -15.33], [-8.309, 4.845, -15.265], [-13.855, 4.814, -15.18], [-2.763, 4.814, -15.177], [-13.821, 2.046, -15.194], [-2.797, 2.044, -15.192], [0.006, 1.957, -15.102], [-11.043, 4.741, -15.172], [-5.574, 4.742, -15.171], [-8.309, 2.049, -15.199], [0.004, 4.749, -15.094], [-12.395, 0.453, -13.434], [-4.226, 0.454, -13.43], [-4.224, 3.344, -13.321], [-12.395, 3.343, -13.324], [-6.952, 0.445, -13.376], [-9.67, 0.443, -13.377], [-6.952, 3.398, -13.296], [-9.668, 3.399, -13.292], [-15.15, 0.389, -13.204], [-1.468, 0.39, -13.201], [-1.454, 3.418, -13.096], [-15.16, 3.415, -13.094], [-5.622, 1.872, -11.865], [-10.997, 1.87, -11.865], [-8.308, 4.94, -11.838], [-13.505, 4.913, -11.798], [-3.11, 4.912, -11.8], [-16.619, 4.917, -11.692], [-15.396, 1.835, -11.262], [-1.206, 1.836, -11.263], [-12.542, 4.663, -9.462], [-4.066, 4.66, -9.462], [-8.304, 4.487, -9.411], [-6.122, 2.975, -9.426], [-10.492, 2.976, -9.428], [-16.614, 4.624, -9.229], [-14.532, 3.03, -9.044], [-2.076, 3.031, -9.045], [-8.31, 5.882, -7.32], [-12.446, 5.877, -7.284], [-4.171, 5.877, -7.284], [-16.62, 5.944, -7.199], [-6.224, 1.346, -7.35], [-10.394, 1.347, -7.35], [-2.1, 1.283, -7.179], [-14.516, 1.282, -7.177], [-12.467, 4.554, -5.194], [-8.311, 4.554, -5.194], [-4.156, 4.554, -5.194], [0.0, 4.554, -5.194], [-14.545, 2.951, -5.194], [-10.389, 2.951, -5.194], [-6.233, 2.951, -5.194], [-2.078, 2.951, -5.194], [-12.467, 0.0, -3.117], [-14.545, 1.348, -3.117], [-8.311, 0.0, -3.117], [-10.389, 1.348, -3.117], [-4.156, 0.0, -3.117], [-6.233, 1.348, -3.117], [0.0, 0.0, -3.117], [-2.078, 1.348, -3.117], [-12.467, 4.554, -1.039], [-8.311, 4.554, -1.039], [-4.156, 4.554, -1.039], [0.0, 4.554, -1.039], [-14.545, 2.951, -1.039], [-10.389, 2.951, -1.039], [-6.233, 2.951, -1.039], [-2.078, 2.951, -1.039], [-12.467, 0.0, 1.039], [-14.545, 1.348, 1.039], [-8.311, 0.0, 1.039], [-10.389, 1.348, 1.039], [-4.156, 0.0, 1.039], [-6.233, 1.348, 1.039], [0.0, 0.0, 1.039], [-2.078, 1.348, 1.039], [-12.467, 4.554, 3.117], [-8.311, 4.554, 3.117], [-4.156, 4.554, 3.117], [0.0, 4.554, 3.117], [-14.545, 2.951, 3.117], [-10.389, 2.951, 3.117], [-6.233, 2.951, 3.117], [-2.078, 2.951, 3.117], [-12.467, 0.0, 5.194], [-14.545, 1.348, 5.194], [-8.311, 0.0, 5.194], [-10.389, 1.348, 5.194], [-4.156, 0.0, 5.194], [-6.233, 1.348, 5.194], [0.0, 0.0, 5.194], [-2.078, 1.348, 5.194], [-8.312, 4.525, 7.212], [-12.433, 4.532, 7.244], [-4.193, 4.535, 7.246], [-16.624, 4.55, 7.269], [-2.107, 2.957, 7.263], [-14.521, 2.955, 7.264], [-6.266, 2.902, 7.346], [-10.362, 2.9, 7.346], [-16.628, 6.012, 9.265], [-8.314, 5.806, 9.29], [-12.297, 5.886, 9.291], [-4.336, 5.889, 9.293], [-2.175, 1.31, 9.345], [-14.457, 1.307, 9.346], [-10.303, 1.347, 9.495], [-6.328, 1.351, 9.497], [-2.251, 3.219, 11.116], [-14.382, 3.215, 11.117], [-8.315, 4.271, 11.205], [-16.625, 4.586, 11.241], [-12.087, 4.454, 11.257], [-4.54, 4.461, 11.262], [-10.212, 2.515, 11.979], [-6.42, 2.518, 11.985], [-8.321, 5.404, 13.307], [-11.358, 5.367, 13.423], [-5.284, 5.372, 13.424], [-0.008, 5.298, 13.563], [-2.649, 2.487, 13.636], [-13.99, 2.489, 13.639], [-9.778, 1.195, 14.373], [-6.866, 1.195, 14.376], [-6.902, 3.981, 14.869], [-9.738, 3.982, 14.872], [-15.278, 0.93, 14.972], [-1.367, 0.931, 14.972], [-12.523, 1.021, 14.932], [-4.12, 1.021, 14.934], [-1.376, 3.926, 15.161], [-15.265, 3.927, 15.162], [-4.13, 3.926, 15.127], [-12.51, 3.924, 15.131], [-8.323, 5.616, 16.518], [-8.321, 2.32, 16.628], [-11.068, 2.282, 16.765], [-5.572, 2.286, 16.767], [-13.868, 5.546, 16.834], [-2.776, 5.545, 16.834], [-11.048, 5.53, 16.769], [-5.593, 5.53, 16.769], [-0.01, 2.273, 16.893], [-0.01, 5.464, 16.975], [-13.9, 2.34, 16.988], [-2.741, 2.342, 16.989], [-6.948, 3.918, 18.553], [-4.187, 0.946, 18.818], [-12.458, 3.936, 18.671], [-9.685, 0.977, 18.702], [-1.396, 3.922, 18.774], [-15.243, 0.936, 18.914], [-4.182, 3.934, 18.674], [-1.396, 0.936, 18.914], [-9.691, 3.916, 18.554], [-6.953, 0.976, 18.702], [-15.245, 3.92, 18.775], [-12.452, 0.945, 18.818], [-5.586, 2.603, 20.566], [-2.792, 5.212, 20.682], [-11.062, 2.604, 20.565], [-8.321, 5.219, 20.587], [-0.013, 2.597, 20.681], [-13.849, 5.212, 20.68], [-5.59, 5.327, 20.6], [-2.787, 2.489, 20.678], [-11.051, 5.327, 20.599], [-8.319, 2.499, 20.542], [-0.01, 5.315, 20.734], [-13.85, 2.489, 20.676], [-6.943, 3.883, 22.514], [-4.161, 0.954, 22.479], [-12.467, 3.898, 22.586], [-9.695, 0.991, 22.413], [-1.39, 3.895, 22.666], [-15.251, 0.951, 22.571], [-4.172, 3.896, 22.585], [-1.388, 0.949, 22.575], [-9.696, 3.883, 22.512], [-6.943, 0.988, 22.415], [-15.248, 3.895, 22.663], [-12.478, 0.951, 22.48]]}, "structure_relaxed_in_r2scan": {"lattice_angstrom": [[0.0, 5.901, 0.0], [-16.622, 0.0, 0.0], [-0.005, -2.493, 39.546]], "species": ["Pt", "Pt", "Pt", "Pt", "Pt", "Ti", "Ti", "Pt", "Ti", "Ti", "Ti", "Ti", "Pt", "Pt", "Pt", "Pt", "Pt", "Pt", "Pt", "Pt", "Pt", "Pt", "Pt", "Pt", "As", "As", "Al", "Al", "Al", "Al", "As", "As", "As", "As", "As", "In", "In", "As", "In", "In", "Al", "Al", "Al", "Al", "As", "As", "As", "As", "As", "As", "As", "As", "In", "In", "In", "In", "Al", "As", "Al", "As", "Al", "As", "Al", "As", "As", "As", "As", "As", "In", "In", "In", "In", "Al", "As", "Al", "As", "Al", "As", "Al", "As", "As", "As", "As", "As", "In", "In", "In", "In", "Al", "As", "Al", "As", "Al", "As", "Al", "As", "As", "As", "As", "As", "In", "In", "In", "In", "Al", "Al", "Al", "Al", "As", "As", "As", "As", "In", "In", "As", "As", "As", "As", "In", "In", "Al", "Al", "Al", "Al", "As", "As", "Pt", "Pt", "Pt", "Pt", "Pt", "Pt", "Pt", "Pt", "Pt", "Pt", "Pt", "Pt", "Ti", "Pt", "Ti", "Ti", "Ti", "Ti", "Pt", "Pt", "Ti", "Pt", "Pt", "Pt", "Pt", "Pt", "Pt", "Pt", "Pt", "Pt", "Pt", "Pt", "Pt", "Pt", "Pt", "Pt", "Ti", "Ti", "Ti", "Ti", "Ti", "Ti", "Pt", "Pt", "Pt", "Pt", "Pt", "Pt", "Pt", "Pt", "Pt", "Pt", "Pt", "Pt", "Pt", "Pt", "Pt", "Pt", "Pt", "Pt"], "cartesian_positions_angstrom": [[-11.028, 1.964, -15.315], [-5.594, 1.963, -15.315], [-8.311, 4.911, -15.242], [-13.85, 4.87, -15.17], [-2.772, 4.87, -15.17], [-13.848, 1.968, -15.164], [-2.775, 1.967, -15.163], [0.0, 1.958, -15.126], [-11.056, 4.875, -15.153], [-5.567, 4.875, -15.153], [-8.312, 1.973, -15.179], [-0.0, 4.855, -15.102], [-12.407, 0.497, -13.397], [-4.216, 0.497, -13.397], [-4.212, 3.386, -13.378], [-12.41, 3.386, -13.378], [-6.948, 0.49, -13.36], [-9.674, 0.49, -13.36], [-6.948, 3.429, -13.369], [-9.674, 3.429, -13.369], [-15.171, 0.4, -13.173], [-1.453, 0.401, -13.172], [-1.45, 3.437, -13.116], [-15.173, 3.437, -13.115], [-5.616, 1.948, -11.889], [-11.006, 1.948, -11.889], [-8.311, 4.935, -11.878], [-13.537, 4.913, -11.818], [-3.085, 4.913, -11.818], [-16.623, 4.916, -11.683], [-15.412, 1.86, -11.231], [-1.21, 1.86, -11.232], [-12.542, 4.666, -9.472], [-4.08, 4.664, -9.472], [-8.312, 4.466, -9.434], [-6.118, 2.958, -9.426], [-10.506, 2.958, -9.425], [-16.622, 4.644, -9.21], [-14.543, 3.066, -9.031], [-2.078, 3.066, -9.031], [-8.313, 5.866, -7.345], [-12.45, 5.871, -7.296], [-4.172, 5.872, -7.296], [-16.622, 5.966, -7.192], [-6.229, 1.338, -7.346], [-10.395, 1.339, -7.345], [-2.11, 1.294, -7.181], [-14.512, 1.295, -7.181], [-12.467, 4.554, -5.194], [-8.311, 4.554, -5.194], [-4.156, 4.554, -5.194], [0.0, 4.554, -5.194], [-14.545, 2.951, -5.194], [-10.389, 2.951, -5.194], [-6.233, 2.951, -5.194], [-2.078, 2.951, -5.194], [-12.467, 0.0, -3.117], [-14.545, 1.348, -3.117], [-8.311, 0.0, -3.117], [-10.389, 1.348, -3.117], [-4.156, 0.0, -3.117], [-6.233, 1.348, -3.117], [0.0, 0.0, -3.117], [-2.078, 1.348, -3.117], [-12.467, 4.554, -1.039], [-8.311, 4.554, -1.039], [-4.156, 4.554, -1.039], [0.0, 4.554, -1.039], [-14.545, 2.951, -1.039], [-10.389, 2.951, -1.039], [-6.233, 2.951, -1.039], [-2.078, 2.951, -1.039], [-12.467, 0.0, 1.039], [-14.545, 1.348, 1.039], [-8.311, 0.0, 1.039], [-10.389, 1.348, 1.039], [-4.156, 0.0, 1.039], [-6.233, 1.348, 1.039], [0.0, 0.0, 1.039], [-2.078, 1.348, 1.039], [-12.467, 4.554, 3.117], [-8.311, 4.554, 3.117], [-4.156, 4.554, 3.117], [0.0, 4.554, 3.117], [-14.545, 2.951, 3.117], [-10.389, 2.951, 3.117], [-6.233, 2.951, 3.117], [-2.078, 2.951, 3.117], [-12.467, 0.0, 5.194], [-14.545, 1.348, 5.194], [-8.311, 0.0, 5.194], [-10.389, 1.348, 5.194], [-4.156, 0.0, 5.194], [-6.233, 1.348, 5.194], [0.0, 0.0, 5.194], [-2.078, 1.348, 5.194], [-8.312, 4.506, 7.202], [-12.434, 4.532, 7.242], [-4.191, 4.533, 7.243], [-16.623, 4.545, 7.262], [-2.102, 2.953, 7.275], [-14.523, 2.952, 7.275], [-6.254, 2.895, 7.367], [-10.371, 2.894, 7.367], [-16.625, 6.006, 9.262], [-8.313, 5.807, 9.265], [-12.298, 5.887, 9.292], [-4.329, 5.887, 9.294], [-2.168, 1.309, 9.34], [-14.459, 1.308, 9.341], [-10.3, 1.35, 9.515], [-6.327, 1.351, 9.516], [-2.247, 3.212, 11.122], [-14.383, 3.212, 11.122], [-8.315, 4.286, 11.192], [-16.626, 4.595, 11.244], [-12.09, 4.446, 11.252], [-4.539, 4.446, 11.254], [-10.196, 2.532, 12.035], [-6.435, 2.532, 12.036], [-8.316, 5.367, 13.304], [-11.373, 5.363, 13.426], [-5.259, 5.363, 13.426], [-0.005, 5.314, 13.578], [-2.65, 2.389, 13.602], [-13.982, 2.389, 13.602], [-9.766, 1.124, 14.419], [-6.866, 1.123, 14.42], [-6.9, 3.938, 14.836], [-9.732, 3.939, 14.837], [-15.268, 0.911, 15.042], [-1.364, 0.911, 15.042], [-12.512, 0.983, 14.982], [-4.12, 0.983, 14.982], [-1.373, 3.868, 15.092], [-15.26, 3.868, 15.093], [-4.125, 3.861, 15.057], [-12.507, 3.862, 15.058], [-8.317, 5.476, 16.549], [-8.316, 2.299, 16.631], [-11.076, 2.37, 16.76], [-5.557, 2.371, 16.761], [-13.858, 5.392, 16.797], [-2.776, 5.392, 16.796], [-11.056, 5.443, 16.751], [-5.576, 5.442, 16.751], [-0.006, 2.363, 16.867], [-0.005, 5.372, 16.929], [-13.88, 2.37, 16.967], [-2.752, 2.37, 16.967], [-6.952, 3.896, 18.565], [-4.184, 0.906, 18.724], [-12.445, 3.906, 18.691], [-9.685, 0.949, 18.628], [-1.394, 3.893, 18.775], [-15.24, 0.906, 18.802], [-4.188, 3.905, 18.69], [-1.393, 0.906, 18.802], [-9.681, 3.896, 18.565], [-6.948, 0.949, 18.628], [-15.239, 3.892, 18.775], [-12.448, 0.905, 18.724], [-5.575, 2.451, 20.529], [-2.787, 5.318, 20.618], [-11.061, 2.452, 20.529], [-8.318, 5.328, 20.539], [-0.006, 2.439, 20.614], [-13.848, 5.317, 20.618], [-5.585, 5.343, 20.558], [-2.791, 2.421, 20.603], [-11.046, 5.343, 20.557], [-8.316, 2.441, 20.496], [-0.005, 5.334, 20.66], [-13.841, 2.421, 20.603], [-6.941, 3.863, 22.407], [-4.164, 0.936, 22.45], [-12.469, 3.877, 22.469], [-9.692, 0.968, 22.395], [-1.388, 3.87, 22.534], [-15.244, 0.927, 22.516], [-4.164, 3.876, 22.469], [-1.389, 0.927, 22.516], [-9.692, 3.863, 22.407], [-6.941, 0.968, 22.395], [-15.244, 3.87, 22.534], [-12.47, 0.936, 22.45]]}}, {"contact_face": "(100)", "contact_strains_percent": [6.0, 0.3], "area_angstrom2": 98.1, "formula": "Al29As52In25Pt65Ti18", "electron_barrier_eV": 0.39, "hole_barrier_eV": 0.97, "interface_energy_J_per_m2": 0.57, "k_mesh": [4, 2, 1], "largest_force_eV_per_angstrom": 0.081, "relaxation_settled": true, "thickest_mixed_layer_angstrom": 0.3, "contact_atoms": 83, "contact_atoms_over_3.6_angstrom_from_the_semiconductors": 44, "structure_from_the_learned_potential": {"lattice_angstrom": [[8.311, 0.0, 0.0], [0.0, 11.803, 0.0], [0.058, 0.008, 40.122]], "species": ["Ti", "Pt", "Pt", "Ti", "Ti", "Pt", "Pt", "Ti", "Pt", "Ti", "Ti", "Pt", "Pt", "Pt", "Pt", "Pt", "Pt", "Al", "Pt", "Pt", "Pt", "Pt", "Pt", "Pt", "As", "As", "Al", "Al", "Al", "Al", "As", "As", "In", "In", "As", "As", "In", "As", "As", "In", "In", "Al", "Al", "Al", "Al", "As", "As", "As", "As", "As", "As", "As", "As", "In", "In", "In", "In", "Al", "As", "Al", "As", "Al", "As", "Al", "As", "As", "As", "As", "As", "In", "In", "In", "In", "Al", "As", "Al", "As", "Al", "As", "Al", "As", "As", "As", "As", "As", "In", "In", "In", "In", "Al", "As", "Al", "As", "Al", "As", "Al", "As", "As", "As", "As", "As", "In", "In", "In", "In", "As", "As", "Al", "Al", "Al", "Al", "As", "As", "In", "In", "As", "As", "As", "As", "In", "In", "As", "As", "Al", "Al", "As", "As", "Al", "Al", "Pt", "Pt", "Pt", "Pt", "Pt", "Pt", "Pt", "Pt", "Pt", "Pt", "Pt", "Pt", "Ti", "Ti", "Ti", "Ti", "Ti", "Ti", "Pt", "Pt", "Pt", "Pt", "Pt", "Pt", "Pt", "Pt", "Pt", "Pt", "Pt", "Pt", "Pt", "Pt", "Pt", "Pt", "Pt", "Pt", "Ti", "Ti", "Ti", "Ti", "Ti", "Ti", "Pt", "Pt", "Pt", "Pt", "Pt", "Pt", "Pt", "Pt", "Pt", "Pt", "Pt", "Pt", "Pt", "Pt", "Pt", "Pt", "Pt", "Pt"], "cartesian_positions_angstrom": [[6.162, 11.982, -15.4], [4.063, 1.953, -15.377], [8.267, 1.943, -15.376], [2.021, 11.864, -15.291], [6.167, 7.78, -15.268], [8.256, 5.97, -15.241], [4.102, 5.998, -15.232], [2.021, 3.98, -15.264], [4.22, 9.875, -15.238], [6.187, 4.03, -15.215], [2.037, 7.876, -15.172], [7.956, 9.787, -15.137], [2.008, 1.985, -13.546], [1.994, 10.031, -13.5], [6.161, 2.057, -13.524], [4.143, 3.924, -13.426], [8.22, 3.902, -13.422], [6.068, 10.05, -13.393], [2.052, 5.736, -13.339], [4.218, 11.864, -13.292], [8.045, 11.847, -13.296], [6.212, 5.886, -13.24], [4.276, 8.018, -13.11], [0.218, 7.854, -13.042], [3.77, 2.082, -11.838], [0.242, 2.046, -11.839], [4.14, 5.726, -11.764], [8.266, 5.674, -11.745], [0.183, 10.039, -11.766], [3.696, 10.072, -11.723], [6.358, 8.099, -11.657], [2.214, 7.64, -11.459], [6.136, 0.451, -11.089], [2.084, 2.999, -9.611], [4.191, 4.683, -9.464], [8.289, 4.67, -9.452], [6.229, 2.952, -9.489], [4.164, 10.433, -9.302], [0.002, 10.408, -9.305], [6.227, 8.824, -9.115], [2.074, 8.832, -9.029], [4.17, 5.822, -7.29], [-0.007, 5.831, -7.286], [0.021, 11.874, -7.263], [4.139, 11.884, -7.252], [2.078, 1.447, -7.406], [6.24, 1.403, -7.308], [6.234, 7.148, -7.184], [2.085, 7.107, -7.15], [8.311, 10.455, -5.194], [8.311, 4.554, -5.194], [4.156, 10.455, -5.194], [4.156, 4.554, -5.194], [6.233, 8.852, -5.194], [6.233, 2.951, -5.194], [2.078, 8.852, -5.194], [2.078, 2.951, -5.194], [8.311, 0.0, -3.117], [6.233, 7.249, -3.117], [8.311, 5.901, -3.117], [6.233, 1.348, -3.117], [4.156, 0.0, -3.117], [2.078, 7.249, -3.117], [4.156, 5.901, -3.117], [2.078, 1.348, -3.117], [8.311, 10.455, -1.039], [8.311, 4.554, -1.039], [4.156, 10.455, -1.039], [4.156, 4.554, -1.039], [6.233, 8.852, -1.039], [6.233, 2.951, -1.039], [2.078, 8.852, -1.039], [2.078, 2.951, -1.039], [8.311, 0.0, 1.039], [6.233, 7.249, 1.039], [8.311, 5.901, 1.039], [6.233, 1.348, 1.039], [4.156, 0.0, 1.039], [2.078, 7.249, 1.039], [4.156, 5.901, 1.039], [2.078, 1.348, 1.039], [8.311, 10.455, 3.117], [8.311, 4.554, 3.117], [4.156, 10.455, 3.117], [4.156, 4.554, 3.117], [6.233, 8.852, 3.117], [6.233, 2.951, 3.117], [2.078, 8.852, 3.117], [2.078, 2.951, 3.117], [8.311, 0.0, 5.194], [6.233, 7.249, 5.194], [8.311, 5.901, 5.194], [6.233, 1.348, 5.194], [4.156, 0.0, 5.194], [2.078, 7.249, 5.194], [4.156, 5.901, 5.194], [2.078, 1.348, 5.194], [-0.001, 4.471, 7.224], [4.155, 4.471, 7.224], [4.153, 10.533, 7.33], [-0.002, 10.533, 7.33], [2.074, 8.93, 7.203], [6.23, 8.929, 7.203], [6.231, 2.891, 7.319], [2.076, 2.891, 7.32], [6.228, 7.13, 9.123], [2.072, 7.13, 9.123], [-0.006, 5.835, 9.246], [4.149, 5.836, 9.246], [-0.006, 11.908, 9.425], [4.149, 11.908, 9.425], [6.227, 1.444, 9.553], [2.072, 1.444, 9.555], [6.233, 8.796, 11.05], [2.078, 8.796, 11.05], [0.002, 10.333, 11.323], [4.157, 10.333, 11.323], [4.146, 4.75, 11.451], [-0.008, 4.749, 11.45], [6.224, 3.053, 11.719], [2.068, 3.051, 11.724], [6.229, 7.811, 13.539], [2.073, 7.811, 13.539], [4.153, 5.73, 13.713], [-0.002, 5.729, 13.713], [4.165, 2.001, 13.734], [8.314, 2.001, 13.735], [-0.002, 10.118, 13.759], [4.15, 10.119, 13.758], [-0.004, 7.919, 15.05], [4.152, 7.921, 15.049], [6.228, 9.94, 15.213], [2.073, 9.94, 15.216], [6.229, 5.826, 15.231], [2.073, 5.826, 15.233], [2.076, 2.007, 15.328], [4.154, 3.903, 15.334], [6.232, 2.007, 15.337], [-0.003, 3.903, 15.334], [4.154, 11.916, 15.34], [-0.002, 11.916, 15.34], [6.229, 7.902, 17.108], [2.074, 7.9, 17.112], [2.074, 11.856, 17.136], [2.073, 3.952, 17.141], [6.229, 11.85, 17.134], [6.23, 3.957, 17.146], [4.151, 5.982, 17.174], [-0.004, 5.979, 17.176], [-0.004, 9.846, 17.174], [4.148, 9.847, 17.175], [4.146, 2.009, 17.304], [-0.004, 2.009, 17.305], [-0.0, 4.012, 19.135], [-0.006, 11.806, 19.132], [-0.001, 7.91, 19.079], [4.154, 4.015, 19.127], [4.158, 11.811, 19.133], [4.156, 7.91, 19.078], [6.235, 5.961, 19.085], [6.231, 2.004, 19.153], [6.233, 9.854, 19.074], [2.078, 5.962, 19.088], [2.074, 2.003, 19.154], [2.076, 9.856, 19.086], [6.226, 3.998, 20.978], [6.228, 11.816, 21.005], [6.228, 7.922, 21.01], [2.077, 3.997, 21.02], [2.065, 11.82, 21.0], [2.068, 7.914, 21.013], [-0.004, 5.984, 21.029], [-0.008, 1.999, 21.022], [0.001, 9.833, 21.024], [4.16, 5.977, 21.025], [4.152, 2.018, 21.016], [4.143, 9.837, 21.014], [-0.001, 4.004, 22.919], [0.019, 11.772, 22.933], [0.036, 7.927, 23.0], [4.157, 4.012, 22.93], [4.114, 11.804, 22.894], [4.136, 7.926, 22.977], [6.238, 5.969, 22.952], [6.229, 2.032, 22.883], [6.22, 9.859, 22.903], [2.084, 5.961, 22.958], [2.071, 2.01, 22.871], [2.066, 9.848, 23.006]]}, "structure_relaxed_in_r2scan": {"lattice_angstrom": [[8.311, 0.0, 0.0], [0.0, 11.803, 0.0], [0.071, 0.003, 40.07]], "species": ["Ti", "Pt", "Pt", "Ti", "Ti", "Pt", "Pt", "Ti", "Pt", "Ti", "Ti", "Pt", "Pt", "Pt", "Pt", "Pt", "Pt", "Al", "Pt", "Pt", "Pt", "Pt", "Pt", "Pt", "As", "As", "Al", "Al", "Al", "Al", "As", "As", "In", "In", "As", "As", "In", "As", "As", "In", "In", "Al", "Al", "Al", "Al", "As", "As", "As", "As", "As", "As", "As", "As", "In", "In", "In", "In", "Al", "As", "Al", "As", "Al", "As", "Al", "As", "As", "As", "As", "As", "In", "In", "In", "In", "Al", "As", "Al", "As", "Al", "As", "Al", "As", "As", "As", "As", "As", "In", "In", "In", "In", "Al", "As", "Al", "As", "Al", "As", "Al", "As", "As", "As", "As", "As", "In", "In", "In", "In", "As", "As", "Al", "Al", "Al", "Al", "As", "As", "In", "In", "As", "As", "As", "As", "In", "In", "As", "As", "Al", "Al", "As", "As", "Al", "Al", "Pt", "Pt", "Pt", "Pt", "Pt", "Pt", "Pt", "Pt", "Pt", "Pt", "Pt", "Pt", "Ti", "Ti", "Ti", "Ti", "Ti", "Ti", "Pt", "Pt", "Pt", "Pt", "Pt", "Pt", "Pt", "Pt", "Pt", "Pt", "Pt", "Pt", "Pt", "Pt", "Pt", "Pt", "Pt", "Pt", "Ti", "Ti", "Ti", "Ti", "Ti", "Ti", "Pt", "Pt", "Pt", "Pt", "Pt", "Pt", "Pt", "Pt", "Pt", "Pt", "Pt", "Pt", "Pt", "Pt", "Pt", "Pt", "Pt", "Pt"], "cartesian_positions_angstrom": [[6.154, 11.961, -15.395], [4.056, 1.961, -15.389], [8.266, 1.958, -15.388], [2.024, 11.906, -15.299], [6.178, 7.799, -15.222], [8.23, 5.95, -15.23], [4.1, 5.979, -15.221], [2.008, 3.987, -15.256], [4.184, 9.891, -15.248], [6.178, 4.039, -15.205], [2.049, 7.851, -15.137], [7.956, 9.786, -15.14], [2.004, 2.002, -13.556], [1.991, 10.072, -13.517], [6.154, 2.021, -13.585], [4.12, 3.902, -13.416], [8.215, 3.882, -13.411], [6.061, 10.077, -13.355], [2.045, 5.718, -13.347], [4.174, 11.876, -13.329], [8.095, 11.853, -13.332], [6.198, 5.837, -13.244], [4.359, 8.072, -13.118], [0.273, 7.869, -13.042], [3.781, 2.056, -11.805], [0.234, 2.036, -11.804], [4.122, 5.737, -11.774], [8.259, 5.681, -11.752], [0.16, 10.036, -11.766], [3.675, 10.074, -11.721], [6.421, 8.042, -11.666], [2.287, 7.677, -11.47], [6.15, 0.451, -11.092], [2.072, 2.983, -9.641], [4.175, 4.697, -9.472], [8.295, 4.692, -9.454], [6.228, 2.965, -9.51], [4.134, 10.423, -9.287], [0.004, 10.399, -9.297], [6.211, 8.832, -9.137], [2.064, 8.82, -9.025], [4.169, 5.828, -7.302], [-0.014, 5.841, -7.294], [0.019, 11.881, -7.263], [4.14, 11.891, -7.251], [2.077, 1.454, -7.391], [6.238, 1.417, -7.31], [6.228, 7.167, -7.189], [2.081, 7.107, -7.14], [8.311, 10.455, -5.194], [8.311, 4.554, -5.194], [4.156, 10.455, -5.194], [4.156, 4.554, -5.194], [6.233, 8.852, -5.194], [6.233, 2.951, -5.194], [2.078, 8.852, -5.194], [2.078, 2.951, -5.194], [8.311, 0.0, -3.117], [6.233, 7.249, -3.117], [8.311, 5.901, -3.117], [6.233, 1.348, -3.117], [4.156, 0.0, -3.117], [2.078, 7.249, -3.117], [4.156, 5.901, -3.117], [2.078, 1.348, -3.117], [8.311, 10.455, -1.039], [8.311, 4.554, -1.039], [4.156, 10.455, -1.039], [4.156, 4.554, -1.039], [6.233, 8.852, -1.039], [6.233, 2.951, -1.039], [2.078, 8.852, -1.039], [2.078, 2.951, -1.039], [8.311, 0.0, 1.039], [6.233, 7.249, 1.039], [8.311, 5.901, 1.039], [6.233, 1.348, 1.039], [4.156, 0.0, 1.039], [2.078, 7.249, 1.039], [4.156, 5.901, 1.039], [2.078, 1.348, 1.039], [8.311, 10.455, 3.117], [8.311, 4.554, 3.117], [4.156, 10.455, 3.117], [4.156, 4.554, 3.117], [6.233, 8.852, 3.117], [6.233, 2.951, 3.117], [2.078, 8.852, 3.117], [2.078, 2.951, 3.117], [8.311, 0.0, 5.194], [6.233, 7.249, 5.194], [8.311, 5.901, 5.194], [6.233, 1.348, 5.194], [4.156, 0.0, 5.194], [2.078, 7.249, 5.194], [4.156, 5.901, 5.194], [2.078, 1.348, 5.194], [-0.002, 4.477, 7.228], [4.154, 4.477, 7.228], [4.153, 10.525, 7.313], [-0.002, 10.525, 7.314], [2.075, 8.919, 7.22], [6.231, 8.919, 7.22], [6.231, 2.89, 7.33], [2.076, 2.89, 7.329], [6.229, 7.143, 9.144], [2.073, 7.143, 9.144], [-0.005, 5.844, 9.267], [4.151, 5.844, 9.268], [-0.004, 11.892, 9.419], [4.152, 11.892, 9.418], [6.23, 1.434, 9.546], [2.074, 1.434, 9.545], [6.232, 8.78, 11.096], [2.076, 8.78, 11.096], [-0.002, 10.324, 11.316], [4.154, 10.324, 11.315], [4.148, 4.754, 11.462], [-0.008, 4.754, 11.462], [6.224, 3.064, 11.719], [2.069, 3.065, 11.716], [6.23, 7.752, 13.557], [2.075, 7.751, 13.557], [4.152, 5.755, 13.734], [-0.004, 5.754, 13.732], [4.154, 1.989, 13.765], [8.316, 1.989, 13.765], [-0.004, 10.134, 13.762], [4.154, 10.135, 13.761], [-0.001, 7.968, 15.054], [4.154, 7.97, 15.054], [6.231, 9.975, 15.249], [2.076, 9.976, 15.244], [6.231, 5.777, 15.265], [2.074, 5.776, 15.264], [2.076, 2.006, 15.408], [4.153, 3.896, 15.344], [6.231, 2.005, 15.401], [-0.003, 3.896, 15.343], [4.154, 11.916, 15.359], [-0.002, 11.916, 15.359], [6.231, 7.904, 17.081], [2.075, 7.906, 17.077], [2.076, 11.817, 17.142], [2.075, 3.978, 17.149], [6.23, 11.822, 17.141], [6.232, 3.974, 17.146], [4.151, 5.97, 17.181], [-0.002, 5.966, 17.184], [0.0, 9.874, 17.206], [4.15, 9.875, 17.208], [4.153, 2.009, 17.321], [-0.003, 2.01, 17.321], [0.001, 4.018, 19.14], [-0.004, 11.804, 19.146], [-0.006, 7.91, 19.072], [4.152, 4.023, 19.132], [4.154, 11.808, 19.15], [4.158, 7.909, 19.072], [6.232, 5.972, 19.084], [6.232, 2.009, 19.165], [6.23, 9.85, 19.096], [2.075, 5.977, 19.091], [2.074, 2.002, 19.168], [2.075, 9.842, 19.099], [6.226, 4.004, 20.966], [6.235, 11.832, 20.978], [6.229, 7.905, 20.981], [2.081, 3.999, 20.987], [2.064, 11.82, 20.979], [2.072, 7.913, 21.003], [-0.001, 5.998, 21.01], [-0.009, 2.003, 21.004], [0.014, 9.822, 21.012], [4.153, 5.992, 21.009], [4.16, 2.023, 20.997], [4.138, 9.822, 21.006], [0.003, 4.014, 22.88], [-0.007, 11.762, 22.898], [0.026, 7.92, 22.981], [4.154, 4.021, 22.892], [4.134, 11.794, 22.854], [4.141, 7.92, 22.966], [6.231, 5.981, 22.912], [6.231, 2.021, 22.854], [6.219, 9.825, 22.869], [2.078, 5.971, 22.929], [2.074, 2.013, 22.817], [2.056, 9.848, 22.978]]}}, {"contact_face": "(210)", "contact_strains_percent": [0.3, -5.2], "area_angstrom2": 98.1, "formula": "Al28As51In24Pt70Ti21", "electron_barrier_eV": 0.56, "hole_barrier_eV": 0.8, "interface_energy_J_per_m2": 0.83, "k_mesh": [4, 2, 1], "largest_force_eV_per_angstrom": 0.09, "relaxation_settled": true, "thickest_mixed_layer_angstrom": 0.9, "contact_atoms": 91, "contact_atoms_over_3.6_angstrom_from_the_semiconductors": 52, "structure_from_the_learned_potential": {"lattice_angstrom": [[8.311, 0.0, 0.0], [0.0, 11.803, 0.0], [-2.385, 5.926, 39.824]], "species": ["Ti", "Ti", "Ti", "Pt", "Pt", "Pt", "Pt", "Pt", "Pt", "Pt", "Pt", "Pt", "Ti", "Ti", "Ti", "Pt", "Pt", "Pt", "Pt", "Pt", "Pt", "Pt", "Pt", "Pt", "As", "Al", "Al", "Al", "As", "Al", "As", "Pt", "In", "As", "In", "As", "As", "As", "In", "In", "Al", "Al", "Al", "As", "Al", "As", "As", "As", "As", "As", "As", "As", "In", "In", "In", "In", "Al", "As", "Al", "As", "Al", "As", "Al", "As", "As", "As", "As", "As", "In", "In", "In", "In", "Al", "As", "Al", "As", "Al", "As", "Al", "As", "As", "As", "As", "As", "In", "In", "In", "In", "Al", "As", "Al", "As", "Al", "As", "Al", "As", "As", "As", "As", "As", "In", "In", "In", "In", "Al", "As", "Al", "Al", "Al", "As", "As", "As", "In", "As", "As", "As", "As", "In", "In", "In", "As", "As", "Al", "Al", "As", "Al", "Al", "As", "Pt", "Pt", "Pt", "Pt", "Pt", "Pt", "Pt", "Pt", "Pt", "Ti", "Ti", "Ti", "Pt", "Pt", "Pt", "Pt", "Pt", "Pt", "Pt", "Pt", "Pt", "Ti", "Ti", "Ti", "Pt", "Pt", "Pt", "Pt", "Pt", "Pt", "Pt", "Pt", "Pt", "Ti", "Ti", "Ti", "Pt", "Pt", "Pt", "Pt", "Pt", "Pt", "Pt", "Pt", "Pt", "Ti", "Ti", "Ti", "Pt", "Pt", "Pt", "Pt", "Pt", "Pt", "Pt", "Pt", "Pt", "Ti", "Ti", "Ti", "Pt", "Pt", "Pt", "Pt", "Pt", "Pt"], "cartesian_positions_angstrom": [[2.844, 7.886, -15.202], [2.885, 3.932, -15.228], [2.873, 11.775, -15.224], [7.024, 9.844, -15.336], [7.035, 5.886, -15.324], [7.04, 1.951, -15.218], [5.342, 7.871, -14.48], [1.331, 1.964, -14.448], [5.366, 3.914, -14.37], [5.346, 11.794, -14.363], [1.202, 9.794, -14.333], [1.242, 5.954, -14.341], [7.899, 3.86, -13.552], [7.838, 7.818, -13.582], [7.835, 11.908, -13.553], [3.756, 5.928, -13.357], [3.728, 9.796, -13.339], [3.803, 1.946, -13.202], [6.402, 9.841, -12.676], [6.447, 5.771, -12.651], [1.993, 11.783, -12.629], [1.973, 3.953, -12.577], [6.357, 2.201, -12.337], [1.646, 7.837, -12.128], [4.084, 7.831, -11.847], [4.518, 4.073, -11.814], [0.463, 9.964, -11.745], [4.697, 11.707, -11.718], [0.794, 1.914, -11.624], [0.461, 5.757, -11.532], [6.446, 7.779, -11.176], [7.231, 11.915, -10.95], [6.441, 2.687, -9.606], [4.036, 10.595, -9.414], [2.09, 8.727, -9.556], [4.323, 4.361, -9.351], [8.255, 4.674, -9.323], [8.284, 10.473, -9.173], [2.028, 3.123, -9.338], [6.102, 9.096, -8.868], [4.149, 5.822, -7.319], [4.134, 11.827, -7.283], [0.026, 5.914, -7.245], [2.107, 7.256, -7.358], [0.033, 11.884, -7.18], [6.249, 1.347, -7.314], [2.084, 1.403, -7.323], [6.204, 7.159, -7.174], [8.311, 10.455, -5.194], [8.311, 4.554, -5.194], [4.156, 10.455, -5.194], [4.156, 4.554, -5.194], [6.233, 8.852, -5.194], [6.233, 2.951, -5.194], [2.078, 8.852, -5.194], [2.078, 2.951, -5.194], [8.311, 0.0, -3.117], [6.233, 7.249, -3.117], [8.311, 5.901, -3.117], [6.233, 1.348, -3.117], [4.156, 0.0, -3.117], [2.078, 7.249, -3.117], [4.156, 5.901, -3.117], [2.078, 1.348, -3.117], [8.311, 10.455, -1.039], [8.311, 4.554, -1.039], [4.156, 10.455, -1.039], [4.156, 4.554, -1.039], [6.233, 8.852, -1.039], [6.233, 2.951, -1.039], [2.078, 8.852, -1.039], [2.078, 2.951, -1.039], [8.311, 0.0, 1.039], [6.233, 7.249, 1.039], [8.311, 5.901, 1.039], [6.233, 1.348, 1.039], [4.156, 0.0, 1.039], [2.078, 7.249, 1.039], [4.156, 5.901, 1.039], [2.078, 1.348, 1.039], [8.311, 10.455, 3.117], [8.311, 4.554, 3.117], [4.156, 10.455, 3.117], [4.156, 4.554, 3.117], [6.233, 8.852, 3.117], [6.233, 2.951, 3.117], [2.078, 8.852, 3.117], [2.078, 2.951, 3.117], [8.311, 0.0, 5.194], [6.233, 7.249, 5.194], [8.311, 5.901, 5.194], [6.233, 1.348, 5.194], [4.156, 0.0, 5.194], [2.078, 7.249, 5.194], [4.156, 5.901, 5.194], [2.078, 1.348, 5.194], [0.015, 10.414, 7.23], [4.153, 10.414, 7.261], [8.297, 4.552, 7.279], [4.155, 4.609, 7.296], [2.097, 2.995, 7.208], [6.2, 2.96, 7.295], [6.236, 8.84, 7.275], [2.084, 8.793, 7.337], [8.293, 11.823, 9.23], [2.102, 1.282, 9.193], [4.147, 11.727, 9.341], [8.278, 5.928, 9.331], [4.172, 5.928, 9.405], [6.202, 1.307, 9.365], [6.233, 7.282, 9.398], [2.049, 7.252, 9.502], [2.17, 3.14, 10.969], [0.001, 10.683, 11.36], [-0.012, 4.533, 11.355], [4.363, 4.51, 11.386], [4.115, 10.404, 11.45], [6.323, 9.009, 11.383], [1.93, 8.896, 11.607], [6.288, 2.655, 11.611], [1.579, 5.967, 13.149], [1.834, 1.874, 13.308], [7.8, 11.651, 13.638], [4.058, 5.617, 13.656], [7.423, 7.95, 13.758], [7.751, 4.094, 13.862], [3.758, 10.0, 13.908], [4.179, 1.956, 14.02], [6.62, 1.928, 14.217], [1.804, 8.263, 14.298], [6.25, 9.892, 14.708], [1.806, 11.623, 14.74], [1.877, 4.012, 14.772], [6.312, 5.935, 14.75], [4.378, 7.838, 15.212], [4.539, 3.934, 15.504], [4.481, 11.835, 15.507], [0.459, 6.09, 15.584], [0.439, 1.941, 15.665], [0.312, 9.787, 15.704], [7.011, 11.893, 16.457], [7.063, 3.903, 16.455], [2.91, 5.923, 16.507], [2.893, 9.817, 16.502], [6.882, 7.895, 16.59], [2.91, 1.994, 16.585], [1.204, 7.876, 17.313], [1.218, 11.809, 17.424], [1.234, 3.961, 17.436], [5.419, 1.998, 17.324], [5.355, 9.865, 17.357], [5.375, 5.893, 17.36], [7.885, 9.848, 18.295], [7.879, 1.986, 18.28], [7.886, 5.924, 18.285], [3.737, 7.879, 18.247], [3.744, 11.804, 18.281], [3.761, 3.963, 18.289], [6.228, 7.886, 19.22], [6.239, 11.808, 19.17], [6.246, 3.957, 19.175], [2.102, 9.86, 19.174], [2.083, 1.99, 19.178], [2.096, 5.906, 19.161], [4.579, 9.854, 20.07], [4.597, 1.982, 20.051], [4.581, 5.918, 20.077], [0.448, 7.889, 20.062], [0.427, 11.82, 20.089], [0.43, 3.948, 20.087], [2.935, 7.887, 20.972], [2.934, 11.824, 20.973], [2.935, 3.943, 20.97], [7.09, 9.844, 20.976], [7.093, 1.981, 20.966], [7.094, 5.932, 20.955], [1.29, 9.852, 21.874], [1.276, 1.983, 21.894], [1.287, 5.921, 21.869], [5.427, 7.891, 21.879], [5.446, 11.821, 21.851], [5.447, 3.946, 21.848], [7.952, 7.888, 22.734], [7.94, 11.811, 22.766], [7.939, 3.957, 22.764], [3.766, 9.859, 22.761], [3.783, 1.987, 22.759], [3.776, 5.911, 22.762], [6.297, 9.849, 23.659], [6.31, 1.987, 23.661], [6.298, 5.926, 23.644], [2.131, 7.88, 23.695], [2.117, 11.795, 23.669], [2.114, 3.975, 23.652]]}, "structure_relaxed_in_r2scan": {"lattice_angstrom": [[8.311, 0.0, 0.0], [0.0, 11.803, 0.0], [-2.323, 5.926, 39.849]], "species": ["Ti", "Ti", "Ti", "Pt", "Pt", "Pt", "Pt", "Pt", "Pt", "Pt", "Pt", "Pt", "Ti", "Ti", "Ti", "Pt", "Pt", "Pt", "Pt", "Pt", "Pt", "Pt", "Pt", "Pt", "As", "Al", "Al", "Al", "As", "Al", "As", "Pt", "In", "As", "In", "As", "As", "As", "In", "In", "Al", "Al", "Al", "As", "Al", "As", "As", "As", "As", "As", "As", "As", "In", "In", "In", "In", "Al", "As", "Al", "As", "Al", "As", "Al", "As", "As", "As", "As", "As", "In", "In", "In", "In", "Al", "As", "Al", "As", "Al", "As", "Al", "As", "As", "As", "As", "As", "In", "In", "In", "In", "Al", "As", "Al", "As", "Al", "As", "Al", "As", "As", "As", "As", "As", "In", "In", "In", "In", "Al", "As", "Al", "Al", "Al", "As", "As", "As", "In", "As", "As", "As", "As", "In", "In", "In", "As", "As", "Al", "Al", "As", "Al", "Al", "As", "Pt", "Pt", "Pt", "Pt", "Pt", "Pt", "Pt", "Pt", "Pt", "Ti", "Ti", "Ti", "Pt", "Pt", "Pt", "Pt", "Pt", "Pt", "Pt", "Pt", "Pt", "Ti", "Ti", "Ti", "Pt", "Pt", "Pt", "Pt", "Pt", "Pt", "Pt", "Pt", "Pt", "Ti", "Ti", "Ti", "Pt", "Pt", "Pt", "Pt", "Pt", "Pt", "Pt", "Pt", "Pt", "Ti", "Ti", "Ti", "Pt", "Pt", "Pt", "Pt", "Pt", "Pt", "Pt", "Pt", "Pt", "Ti", "Ti", "Ti", "Pt", "Pt", "Pt", "Pt", "Pt", "Pt"], "cartesian_positions_angstrom": [[2.854, 7.885, -15.229], [2.888, 3.937, -15.216], [2.874, 11.762, -15.218], [7.035, 9.843, -15.348], [7.041, 5.892, -15.345], [7.045, 1.952, -15.248], [5.358, 7.869, -14.533], [1.33, 1.959, -14.434], [5.388, 3.916, -14.37], [5.357, 11.799, -14.375], [1.218, 9.791, -14.382], [1.25, 5.946, -14.382], [7.936, 3.904, -13.6], [7.866, 7.81, -13.57], [7.852, 11.864, -13.609], [3.763, 5.936, -13.397], [3.746, 9.793, -13.381], [3.833, 1.966, -13.233], [6.43, 9.827, -12.709], [6.442, 5.774, -12.665], [2.033, 11.776, -12.618], [1.982, 3.967, -12.521], [6.403, 2.173, -12.441], [1.612, 7.814, -12.084], [4.061, 7.838, -11.847], [4.538, 4.101, -11.832], [0.47, 9.969, -11.768], [4.698, 11.633, -11.719], [0.787, 1.916, -11.723], [0.435, 5.732, -11.525], [6.361, 7.762, -11.173], [7.224, 11.938, -10.948], [6.458, 2.588, -9.633], [4.025, 10.607, -9.399], [2.078, 8.746, -9.546], [4.373, 4.338, -9.362], [8.233, 4.636, -9.315], [8.271, 10.483, -9.154], [2.052, 3.165, -9.35], [6.103, 9.111, -8.871], [4.156, 5.811, -7.329], [4.13, 11.836, -7.274], [0.018, 5.911, -7.251], [2.109, 7.249, -7.355], [0.03, 11.886, -7.182], [6.242, 1.352, -7.282], [2.079, 1.42, -7.333], [6.2, 7.169, -7.181], [8.311, 10.455, -5.194], [8.311, 4.554, -5.194], [4.156, 10.455, -5.194], [4.156, 4.554, -5.194], [6.233, 8.852, -5.194], [6.233, 2.951, -5.194], [2.078, 8.852, -5.194], [2.078, 2.951, -5.194], [8.311, 0.0, -3.117], [6.233, 7.249, -3.117], [8.311, 5.901, -3.117], [6.233, 1.348, -3.117], [4.156, 0.0, -3.117], [2.078, 7.249, -3.117], [4.156, 5.901, -3.117], [2.078, 1.348, -3.117], [8.311, 10.455, -1.039], [8.311, 4.554, -1.039], [4.156, 10.455, -1.039], [4.156, 4.554, -1.039], [6.233, 8.852, -1.039], [6.233, 2.951, -1.039], [2.078, 8.852, -1.039], [2.078, 2.951, -1.039], [8.311, 0.0, 1.039], [6.233, 7.249, 1.039], [8.311, 5.901, 1.039], [6.233, 1.348, 1.039], [4.156, 0.0, 1.039], [2.078, 7.249, 1.039], [4.156, 5.901, 1.039], [2.078, 1.348, 1.039], [8.311, 10.455, 3.117], [8.311, 4.554, 3.117], [4.156, 10.455, 3.117], [4.156, 4.554, 3.117], [6.233, 8.852, 3.117], [6.233, 2.951, 3.117], [2.078, 8.852, 3.117], [2.078, 2.951, 3.117], [8.311, 0.0, 5.194], [6.233, 7.249, 5.194], [8.311, 5.901, 5.194], [6.233, 1.348, 5.194], [4.156, 0.0, 5.194], [2.078, 7.249, 5.194], [4.156, 5.901, 5.194], [2.078, 1.348, 5.194], [0.013, 10.411, 7.225], [4.145, 10.404, 7.245], [8.294, 4.558, 7.271], [4.158, 4.605, 7.287], [2.094, 3.001, 7.207], [6.204, 2.961, 7.297], [6.234, 8.835, 7.289], [2.079, 8.789, 7.344], [8.296, 11.827, 9.226], [2.103, 1.292, 9.186], [4.14, 11.723, 9.326], [8.272, 5.928, 9.34], [4.177, 5.932, 9.394], [6.192, 1.295, 9.34], [6.235, 7.297, 9.422], [2.048, 7.249, 9.507], [2.147, 3.146, 10.964], [0.007, 10.668, 11.341], [-0.057, 4.477, 11.314], [4.341, 4.528, 11.383], [4.096, 10.446, 11.45], [6.292, 9.042, 11.417], [1.944, 8.889, 11.622], [6.245, 2.634, 11.595], [1.556, 5.923, 13.204], [1.915, 1.863, 13.299], [7.812, 11.626, 13.618], [4.027, 5.611, 13.668], [7.432, 7.976, 13.773], [7.75, 4.099, 13.847], [3.727, 10.026, 13.913], [4.218, 1.923, 13.97], [6.655, 1.911, 14.188], [1.782, 8.242, 14.299], [6.231, 9.917, 14.658], [1.799, 11.638, 14.75], [1.855, 3.944, 14.798], [6.297, 5.948, 14.698], [4.345, 7.854, 15.212], [4.517, 3.92, 15.512], [4.455, 11.835, 15.552], [0.417, 6.061, 15.606], [0.395, 1.919, 15.664], [0.282, 9.813, 15.703], [6.988, 11.886, 16.486], [7.05, 3.916, 16.465], [2.892, 5.918, 16.489], [2.866, 9.818, 16.502], [6.858, 7.91, 16.566], [2.882, 2.004, 16.618], [1.185, 7.874, 17.32], [1.199, 11.814, 17.428], [1.214, 3.97, 17.446], [5.401, 2.01, 17.321], [5.337, 9.876, 17.335], [5.372, 5.888, 17.287], [7.871, 9.847, 18.289], [7.874, 1.987, 18.296], [7.872, 5.928, 18.294], [3.726, 7.877, 18.242], [3.728, 11.807, 18.298], [3.746, 3.977, 18.298], [6.232, 7.887, 19.216], [6.239, 11.812, 19.184], [6.243, 3.962, 19.175], [2.099, 9.848, 19.161], [2.096, 1.996, 19.165], [2.093, 5.917, 19.135], [4.584, 9.852, 20.074], [4.608, 1.987, 20.05], [4.586, 5.926, 20.082], [0.456, 7.892, 20.07], [0.44, 11.822, 20.095], [0.437, 3.951, 20.099], [2.955, 7.89, 20.98], [2.954, 11.829, 20.984], [2.953, 3.944, 20.974], [7.11, 9.846, 20.966], [7.112, 1.987, 20.97], [7.114, 5.932, 20.953], [1.32, 9.849, 21.88], [1.306, 1.982, 21.913], [1.322, 5.927, 21.869], [5.461, 7.894, 21.875], [5.474, 11.817, 21.848], [5.473, 3.954, 21.847], [7.99, 7.889, 22.743], [7.981, 11.809, 22.761], [7.982, 3.962, 22.766], [3.811, 9.851, 22.775], [3.814, 1.984, 22.766], [3.819, 5.924, 22.78], [6.358, 9.847, 23.667], [6.358, 1.986, 23.655], [6.358, 5.932, 23.649], [2.178, 7.886, 23.712], [2.169, 11.782, 23.67], [2.173, 3.988, 23.654]]}}], "notes_on_the_results": {"notes": ["at electron barriers under 0.08 eV the Fermi level is inside r²SCAN's own conduction band, whose electrons may hold the barrier up", "the search could add or remove atoms at the chemical potentials given, as if from a reservoir, and the interface energy includes what that gained; had the two crystals been their only source, with pure elements left over or the alloy's proportions shifted, the same cells would give 1.14 J/m², or less if those elements reacted in turn"]}, "run_times": ["structure search with the learned potential PET-MAD, 5 runs (94 to 194 atoms): 469 to 961 s each on 16 vCPUs (AMD EPYC, Intel Xeon).", "r²SCAN relaxation in our DFT code, 3 runs (186 to 194 atoms): 255 to 271 s each on 60 vCPUs (AMD EPYC, Intel Xeon).", "r²SCAN single point in our DFT code (186 atoms): 335 s on 60 vCPUs (AMD EPYC).", "r²SCAN single point in our DFT code, 2 runs (189 to 194 atoms): 131 to 259 s each on 60 vCPUs (AMD EPYC, Intel Xeon)."]}